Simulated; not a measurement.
{"reaction": "SbH2F → SbH + HF", "what": "Reductive elimination of H–F from fluorodihydridoantimony, in the gas", "about": "Each species is calculated as one uncharged molecule in vacuum, in its lowest form found, whatever its form in a real solid, liquid or vapour. Molecules are chosen to fill series, and some have never been made.", "series": ["Reductive elimination of H–F from MH2F, in the gas", "Reductive elimination of H–X from SbH2X, in the gas"], "method": {"program": "The DFT code, in Gaussian basis sets, with all electrons and scalar relativity (X2C).", "structures": "Shapes, conformers and spins were searched with the learned potential OrbMol-v2. The lowest few of each spin were then relaxed in PBE0-D3(BJ), which also gave the harmonic vibrations. That used x2c-TZVPPall on C and H, and the energies' basis on other atoms.", "energies": "Single points on those structures, each with a search for lower electronic states, in x2c-TZVPPall (quadruple zeta from K on) with added diffuse functions, and with no counterpoise correction. Open shells are unrestricted, and so is a singlet where that lowers it. Each species has the spin that is lowest in ωB97M-V, which is the main method. ωB97M(2) is a double hybrid.", "CCSD(T)": "On restricted Hartree–Fock orbitals, in x2c-TZVPPall, plus MP2's change on going to x2c-QZVPPall with added diffuse functions. Hf to Hg instead have cc-pwCVTZ-PP and cc-pwCVQZ-PP, with core potentials. The valence is correlated, with any shells just under it, and the rest is frozen. It isn't extrapolated to a complete basis.", "thermal_terms": "An ideal gas at 1 bar, of rigid rotors with PBE0-D3(BJ)'s unscaled harmonic vibrations. The entropy of modes under about 100 cm⁻¹ is damped by Grimme's formula. Only one conformer counts, so entropies and free energies of floppy molecules are rough. All the methods share these terms, and the spin–orbit shift.", "charges_and_bond_orders": "Intrinsic charges and spin populations come from the DFT code's own form of intrinsic atomic orbitals, and bond orders are Wiberg–Mayer indices in similar orbitals.", "spin_orbit_coupling": "Its shift is that of self-consistent two-component PBE0, in a triple-zeta basis with spin–orbit core potentials on heavy atoms. A light degenerate radical has its first-order lowering instead, and a free F, Cl or Br atom has its hydride's shift plus that lowering (an atom's from the DFT code's built-in PBE atom)."}, "check_against_measurements": "This reaction counts as unchecked, as the check had too few cases like it. On 16 measured enthalpies of reductive elimination (of H2, CH4, SiH4 or a halogen, mostly from groups 13 and 14), ωB97M-V is off by a mean of 11 kJ/mol (3.7%), and passes the marks that were set beforehand.", "check_of_the_search": "Of 139 random reactions that were searched again, with 2.5 times the effort and other random starts, 0 of 263 species and 2 of 32 saddles came out over 4 kJ/mol lower. The largest fall in a barrier was 41 kJ/mol (13%). The reaction enthalpies moved by a mean of 0.1 kJ/mol (0.04%). That leaves out 1 whose repeat hadn't ended.", "products_less_reactants": {"enthalpy_at_298_K_kJ_per_mol": {"ωB97M-V": 120.1, "PBE0-D3(BJ)": 116.0, "r²SCAN-D4": 122.7, "ωB97M(2)": 121.9, "CCSD(T)": 107.6}, "agreement": "The 5 values agree on its sign. They span 15 kJ/mol, or 13% of ωB97M-V's.", "its_parts_kJ_per_mol": {"ωB97M-V electronic energy": 120.8, "spin–orbit shift": -4.4, "PBE0-D3(BJ) zero-point energy": -3.4, "heating to 298 K": 7.1}, "PBE0-D3(BJ)_entropy_at_298_K_J_per_mol_K": 118, "ωB97M-V_Gibbs_energy_at_1_bar_kJ_per_mol": {"298 K": 85, "500 K": 60, "700 K": 35}, "D3(BJ)_dispersion's_part_of_PBE0's_value_kJ_per_mol": 2.6}, "barrier": {"path": "One step, in the reactant's spin, in which a hydrogen moves from the centre to the ligand, which leaves. No other mechanism was searched, and one may be faster. No saddle in the product's spin was searched, nor the crossing to it, so the real rate may be higher or lower by powers of ten.", "search": "It's the lowest found in 16 tries with the learned potential OrbMol-v2, refined in PBE0-D3(BJ). It was followed downhill to both sides in PBE0-D3(BJ) too.", "check_against_measurements": "This reaction counts as unchecked, as the check had too few cases like it. A check on 9 measured activation energies (of β-hydride elimination from alkyls of B, Al and Ga, and of the decay of SiH4, Si2H6 and GeH4) missed its marks, as only 5 gave a saddle in PBE0. With ωB97M-V added for such saddles, 9 of the same cases give one, and ωB97M-V is off by a mean of 10 kJ/mol (6.3%), and most on Si2H6, whose saddle lies under its products. Its changes between like molecules are 83% off, and too few are clear for a verdict.", "notes": ["The saddle is a singlet, and leads to products of that spin or to their complex. Reaching the triplet product needs a change of spin, and a saddle in that spin may lie lower."], "from_the_separate_reactants_to_the_saddle_without_tunnelling": {"enthalpy_at_298_K_kJ_per_mol": {"ωB97M-V": 223.3, "PBE0-D3(BJ)": 217.9, "r²SCAN-D4": 216.1, "ωB97M(2)": 225.8, "CCSD(T)": 223.2}, "agreement": "The 5 values agree on its sign. They span 10 kJ/mol, or 4% of ωB97M-V's.", "its_parts_kJ_per_mol": {"ωB97M-V electronic energy": 234.3, "spin–orbit shift": -3.6, "PBE0-D3(BJ) zero-point energy": -7.6, "heating to 298 K": 0.3}, "PBE0-D3(BJ)_entropy_at_298_K_J_per_mol_K": 8, "ωB97M-V_Gibbs_energy_at_1_bar_kJ_per_mol": {"298 K": 221, "500 K": 219, "700 K": 218}, "D3(BJ)_dispersion's_part_of_PBE0's_value_kJ_per_mol": 0.0}, "saddle_in_PBE0-D3(BJ)": {"imaginary_wavenumber_cm⁻¹": 1346, "breaking": [{"bond": "Sb–H", "length_Å": 1.853, "order": 0.62}, {"bond": "Sb–F", "length_Å": 2.205, "order": 0.51}], "forming": [{"bond": "F–H", "length_Å": 1.212, "order": 0.31}], "moving_hydrogen's_intrinsic_charge_e": 0.27, "centre's_intrinsic_charge_e": 0.34, "atoms_Å": "Sb 0.000 0.000 0.000; H 1.570 -0.672 -0.112; H 0.520 1.059 1.428; F 0.239 0.156 2.186"}}, "rates": {"method": "Transition-state theory for this one path, with no tunnelling or recrossing. It's capped where the step or its reverse would outrun the collisions of hard spheres 5 Å across. No saddle in the product's spin was searched, nor the crossing to it, so the real rate may be higher or lower by powers of ten. It's the forward rate alone, in the high-pressure limit, so a small molecule at a reactor's pressure can be far slower, and a surface far faster. The rates aren't checked against measurements, and an error of 10 kJ/mol changes one 8-fold at 300 °C. The methods share their entropies, whose error can be tenfold too, and isn't in the spread.", "200 °C": {"log10_of_the_rate_per_s": {"ωB97M-V": -11.2, "PBE0-D3(BJ)": -10.6, "r²SCAN-D4": -10.4, "ωB97M(2)": -11.5, "CCSD(T)": -11.2}, "spread_across_methods_in_powers_of_ten": 1.1, "in_ωB97M-V": {"set_by": "the saddle", "ΔH_kJ_per_mol": 223, "log10_of_the_prefactor_of_exp(−ΔH/RT)_per_s": 13.4}}, "300 °C": {"log10_of_the_rate_per_s": {"ωB97M-V": -6.9, "PBE0-D3(BJ)": -6.4, "r²SCAN-D4": -6.2, "ωB97M(2)": -7.1, "CCSD(T)": -6.8}, "spread_across_methods_in_powers_of_ten": 0.9, "in_ωB97M-V": {"set_by": "the saddle", "ΔH_kJ_per_mol": 223, "log10_of_the_prefactor_of_exp(−ΔH/RT)_per_s": 13.4}}, "400 °C": {"log10_of_the_rate_per_s": {"ωB97M-V": -3.8, "PBE0-D3(BJ)": -3.4, "r²SCAN-D4": -3.2, "ωB97M(2)": -4.0, "CCSD(T)": -3.8}, "spread_across_methods_in_powers_of_ten": 0.8, "in_ωB97M-V": {"set_by": "the saddle", "ΔH_kJ_per_mol": 222, "log10_of_the_prefactor_of_exp(−ΔH/RT)_per_s": 13.5}}}, "species": [{"species": "SbH2F", "name": "fluorodihydridoantimony", "formula": "H2FSb", "spin": "singlet", "starts_relaxed": {"by the learned potential": 16, "by DFT, until clearly higher": 3}, "in_PBE0-D3(BJ)": {"bonds_to_the_centre": [{"ligand": "H", "count": 2, "distances_Å": {"Sb–H": 1.716}, "bond_order": 0.96, "relaxed_force_constant_N_per_m": 222, "ligand's_intrinsic_charge_e": -0.11}, {"ligand": "F", "count": 1, "distances_Å": {"Sb–F": 1.921}, "bond_order": 0.62, "relaxed_force_constant_N_per_m": 359, "ligand's_intrinsic_charge_e": -0.6}], "angles_degrees": {"F–Sb–H": [94], "H–Sb–H": [90]}, "centre's_charge_e": {"intrinsic": 0.82, "Bader": 1.39}, "dipole_moment_D": 2.45, "highest_filled_level_eV": -7.88, "orbital_gap_eV": 6.17, "zero_point_energy_kJ_per_mol": 39.8, "entropy_at_298_K_J_per_mol_K": 267, "strongest_harmonic_infrared_bands_[cm⁻¹,km/mol]": [[607, 98], [642, 6], [672, 15], [841, 40], [1945, 372]], "atoms_Å": "Sb 0.000 0.000 0.000; H 1.490 -0.748 -0.408; H 0.818 1.471 0.338; F 0.039 -0.600 1.824"}}, {"species": "SbH", "name": "antimony monohydride", "formula": "HSb", "spin": "triplet", "⟨S²⟩_in_ωB97M-V": 2.005, "spins_tried": ["singlet", "triplet"], "starts_relaxed": {"by the learned potential": 18, "by DFT, until clearly higher": 2}, "in_PBE0-D3(BJ)": {"bonds_to_the_centre": [{"ligand": "H", "count": 1, "distances_Å": {"Sb–H": 1.716}, "bond_order": 0.99, "relaxed_force_constant_N_per_m": 221, "ligand's_intrinsic_charge_e": -0.08}], "centre's_charge_e": {"intrinsic": 0.08, "Bader": 0.33}, "centre's_intrinsic_spin_population": 2.05, "dipole_moment_D": 0.19, "highest_filled_level_eV": -6.46, "orbital_gap_eV": 3.59, "zero_point_energy_kJ_per_mol": 11.6, "entropy_at_298_K_J_per_mol_K": 212, "strongest_harmonic_infrared_bands_[cm⁻¹,km/mol]": [[1936, 176]], "atoms_Å": "Sb 0.000 0.000 0.000; H -1.532 -0.690 0.351"}}, {"species": "HF", "name": "hydrogen fluoride", "formula": "HF", "smiles": "F", "spin": "singlet"}], "run_times": ["search over shapes, conformers and spins, with the learned potential OrbMol-v2, 3 runs (2 to 4 atoms): 10 to 17 s each on 4 vCPUs (AMD EPYC, Intel Xeon).", "PBE0-D3(BJ) relaxations and vibrations, in the DFT code, 3 runs (2 to 4 atoms): 4 to 65 s each on 4 vCPUs (AMD EPYC).", "single points in four functionals, with PBE0's charges and bond orders, in the DFT code, 4 runs (2 to 4 atoms): 9 to 68 s each on 4 vCPUs (AMD EPYC).", "PBE0 single points without and with spin–orbit coupling, in the DFT code, 4 runs (2 to 4 atoms): 3 to 10 s each on 4 vCPUs (AMD EPYC).", "CCSD(T) in a triple-zeta basis, and MP2 in a quadruple-zeta one, in the DFT code, 4 runs (2 to 4 atoms): 3 to 14 s each on 4 vCPUs (AMD EPYC).", "search for the saddle point, with the learned potential OrbMol-v2 (4 atoms): 40 s on 4 vCPUs (AMD EPYC).", "PBE0-D3(BJ) saddle search and vibrations, in the DFT code (4 atoms): 79 s on 4 vCPUs (AMD EPYC)."]}